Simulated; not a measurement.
{"formula": "Eu2B5O9Br", "space_group": "Pnn2", "property": "electric field gradients and quadrupole couplings", "method": {"name": "r²SCAN", "program": "dft", "known_error": "In our tests on 74 crystals, none a known magnet or with a U, 83 quadrupole couplings lay typically 10% from the measured ones, but small ones can be far off, and in four salts with nearly degenerate d orbitals Fe's Mössbauer splittings were mostly 1.6 to 3 times too large."}, "notes": ["The gradients are for atoms at rest. Vzz is the tensor's principal value of largest size. A coupling is the size of eQVzz/h, for the isotope's tabulated quadrupole moment Q (Stone, IAEA, INDC(NDS)-0833, 2021). A site's number counts its element's sites in the structure's order.", "Spin–orbit coupling is left out, which can move the gradients at and beside Eu. In our tests it moved some heavy elements' by next to nothing, and Bi's in Bi₂Se₃ by over half.", "We haven't compared a gradient at Eu with measurement, so the known error doesn't cover it.", "The gradients are those of the magnetic state, whose order, uneven filling of the orbitals or slight distortion can give a site a gradient or an asymmetry that the structure's symmetry forbids. Where it makes a site's atoms differ, the largest is given. An NQR line leaves out the hyperfine field of that order, which would split it.", "The remaining notes are on the crystal's structure and ground state.", "r²SCAN can make the volume of a compound of divalent Eu 5% too small.", "r²SCAN puts europium's filled 4f states too high, so the real gap may be much wider than r²SCAN's.", "r²SCAN can choose the wrong magnetic order, or give one to a crystal that really has none."], "caution": "Some of these results are doubtful; see the notes after them.", "values": {"sites": {"Eu1": {"Vzz_1e21_V_per_m2": 17.7, "asymmetry": 0.56, "isotope": "151Eu", "quadrupole_coupling_size_MHz": 386, "highest_NQR_line_MHz": 110}, "Eu2": {"Vzz_1e21_V_per_m2": 14.4, "asymmetry": 0.65, "isotope": "151Eu", "quadrupole_coupling_size_MHz": 314, "highest_NQR_line_MHz": 88.1}, "B1": {"Vzz_1e21_V_per_m2": 2.65, "asymmetry": 0.06, "isotope": "11B", "quadrupole_coupling_size_MHz": 2.6, "highest_NQR_line_MHz": 1.3}, "B2": {"Vzz_1e21_V_per_m2": -0.41, "asymmetry": 0.17, "isotope": "11B", "quadrupole_coupling_size_MHz": 0.399, "highest_NQR_line_MHz": 0.201}, "B3": {"Vzz_1e21_V_per_m2": -0.29, "asymmetry": 0.41, "isotope": "11B", "quadrupole_coupling_size_MHz": 0.283, "highest_NQR_line_MHz": 0.145}, "B4": {"Vzz_1e21_V_per_m2": -0.59, "asymmetry": 0.9, "isotope": "11B", "quadrupole_coupling_size_MHz": 0.584, "highest_NQR_line_MHz": 0.329}, "B5": {"Vzz_1e21_V_per_m2": 2.51, "asymmetry": 0.15, "isotope": "11B", "quadrupole_coupling_size_MHz": 2.46, "highest_NQR_line_MHz": 1.24}, "O1": {"Vzz_1e21_V_per_m2": 7.17, "asymmetry": 0.19, "isotope": "17O", "quadrupole_coupling_size_MHz": 4.44, "highest_NQR_line_MHz": 1.32}, "O2": {"Vzz_1e21_V_per_m2": 7.95, "asymmetry": 0.14, "isotope": "17O", "quadrupole_coupling_size_MHz": 4.92, "highest_NQR_line_MHz": 1.47}, "O3": {"Vzz_1e21_V_per_m2": 8.86, "asymmetry": 0.97, "isotope": "17O", "quadrupole_coupling_size_MHz": 5.49, "highest_NQR_line_MHz": 1.46}, "O4": {"Vzz_1e21_V_per_m2": 8.25, "asymmetry": 0.73, "isotope": "17O", "quadrupole_coupling_size_MHz": 5.11, "highest_NQR_line_MHz": 1.41}, "O5": {"Vzz_1e21_V_per_m2": 7.5, "asymmetry": 0.25, "isotope": "17O", "quadrupole_coupling_size_MHz": 4.64, "highest_NQR_line_MHz": 1.38}, "O6": {"Vzz_1e21_V_per_m2": 9.04, "asymmetry": 0.67, "isotope": "17O", "quadrupole_coupling_size_MHz": 5.6, "highest_NQR_line_MHz": 1.56}, "O7": {"Vzz_1e21_V_per_m2": 8.36, "asymmetry": 0.89, "isotope": "17O", "quadrupole_coupling_size_MHz": 5.18, "highest_NQR_line_MHz": 1.39}, "O8": {"Vzz_1e21_V_per_m2": 8.97, "asymmetry": 0.12, "isotope": "17O", "quadrupole_coupling_size_MHz": 5.55, "highest_NQR_line_MHz": 1.66}, "O9": {"Vzz_1e21_V_per_m2": 7.81, "asymmetry": 0.53, "isotope": "17O", "quadrupole_coupling_size_MHz": 4.84, "highest_NQR_line_MHz": 1.38}, "Br1": {"Vzz_1e21_V_per_m2": -7.31, "asymmetry": 0.7, "Vzz_axis": "along c", "isotope": "79Br", "quadrupole_coupling_size_MHz": 54.6, "highest_NQR_line_MHz": 29.4}, "Br2": {"Vzz_1e21_V_per_m2": 5.87, "asymmetry": 0.48, "Vzz_axis": "at 51° to its shortest bond (to Eu)", "isotope": "79Br", "quadrupole_coupling_size_MHz": 43.8, "highest_NQR_line_MHz": 22.8}}}, "structure": {"cell": {"a": 11.377, "b": 11.508, "c": 6.48}, "sites": [["Eu", "4c", 0.0519, 0.2454, 0], ["Eu", "4c", 0.2376, 0.4665, 0.3444], ["B", "4c", 0.0015, 0.7502, 0.4687], ["B", "4c", 0.1734, 0.7248, 0.6963], ["B", "4c", 0.2006, 0.813, 0.3444], ["B", "4c", 0.2212, 0.2048, 0.5282], ["B", "4c", 0.2365, 0.0358, 0.3054], ["O", "4c", 0.0459, 0.715, 0.6533], ["O", "4c", 0.0725, 0.7924, 0.3158], ["O", "4c", 0.1158, 0.2622, 0.4249], ["O", "4c", 0.1799, 0.7535, 0.9143], ["O", "4c", 0.2125, 0.0763, 0.4977], ["O", "4c", 0.2282, 0.2214, 0.7479], ["O", "4c", 0.228, 0.8148, 0.5662], ["O", "4c", 0.2319, 0.9231, 0.244], ["O", "4c", 0.2318, 0.6122, 0.65], ["Br", "2a", 0, 0, 0.8669], ["Br", "2b", 0, 0.5, 0.1278]], "relaxed_in": "r²SCAN", "starting_structure": "a calculated one from the Materials Project"}, "ground_state": {"method": "r²SCAN", "program": "dft", "energy_above_hull_meV_per_atom": 0, "magnetic_order": "ferromagnetic"}, "notes_on_the_results": {"notes": ["By Löwdin's projections, Br1's p orbital along the axis of Vzz holds 1.84 electrons, and the two across it 1.75 each on average; Br2's p orbital along the axis of Vzz holds 1.75 electrons, and the two across it 1.82 each on average. These counts move charge from anions to cations, so they compare only between sites with like neighbours, and to about 0.03 electron. In our tests an imbalance of under 0.2 electron followed the gradient poorly.", "Where the asymmetry is near 1, Vzz's sign and axis say little."]}, "run_times": {"this_property": ["r²SCAN single point with electric field gradients (68 atoms, 54 k-points, spin-polarised): 4.3 min on 16 vCPUs (AMD EPYC).", "r²SCAN single point (68 atoms, 54 k-points, spin-polarised): 5.4 min on 16 vCPUs (AMD EPYC).", "Together these used 2.6 vCPU-hours."]}}